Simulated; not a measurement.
{"step": "IrO2* → IrO* + O*", "face": "Ir(111)", "about": "Part of a network of reactions for the thermal atomic layer deposition of Ir on itself. The slab was cut from the crystal at rev-vdW-DF2's lattice (a = 3.859 Å), and is 11.1 Å thick, with its lowest 67% of atoms held. In rev-vdW-DF2's tests of this slab with Cl, CO and an adatom, a finer k-mesh than the energies' moved an energy of adsorption by up to 0.02 eV (1.0%), a wider cell (where the site was the same) by 0.05 eV (2.3%), and more held layers by 0.06 eV (2.9%), where the percentages are of those energies' mean size.", "method": "Plane-wave PAW DFT in our DFT code. rev-vdW-DF2 made the structures and vibrations, from starts that learned potentials proposed, and r²SCAN+rVV10, optB88-vdW and RPBE are single points on those structures. optB88-vdW is close kin to rev-vdW-DF2, so their agreement shows little, and RPBE has no dispersion, so it binds large fragments too weakly. A star marks what is adsorbed. Each fragment is alone in its cell on a clean face, where a film that grows is crowded and rough. Energies are electronic, with no zero-point energy unless they say so. The slab is Ir96, with its lowest 64 atoms held, in a cell of 1.03 nm² by 27.5 Å, with a dipole correction. Its k-mesh is 2×2 shifted for structures and 3×3 shifted for energies, which are extrapolated from a Gaussian smearing of 0.2 eV. Each energy had a search for lower electronic states. rev-vdW-DF2's also tested for a magnet, and the other methods have spin only where it found one. Wavenumbers are with the slab held still, so by the reduced mass the stretch of a bond to one of its atoms is too low, by up to about half where that atom is much the lighter. Reactants and products are each at their lowest found, and apart, from runs that aren't among those timed here. Atoms count as bonded within 1.22 times the sum of their covalent radii plus 0.1 Å, and hollows of different stacking aren't told apart.", "search": "The learned potential PET-MAD began 18 scans and 40 guesses with the bonds half made, and refined the lowest, which it also tried at 24 other places. DFT tried 3 of the lowest paths, and a lower one may exist. Moves between sites and conformers are taken to be faster than the step. One calculator jumped between all these structures, which is the likely cause of any warning on its trajectory's energy.", "known_errors": ["Against 15 barriers of small molecules on Ru, Rh, Ir and NiAl, derived from measurements (three are those of functionals that match molecular beams, one of them RPBE), the mean absolute error was 0.41 eV (46% of the mean size) in rev-vdW-DF2, 0.50 (55%) in r²SCAN+rVV10, 0.35 (39%) in optB88-vdW and 0.16 (18%) in RPBE. On average rev-vdW-DF2 put the 7 from the gas 0.56 eV (77%) too low, the 5 splittings on the surface 0.29 eV (31%) too low and the 3 recombinations 0.28 eV (22%) too high. In rev-vdW-DF2, 29 differences between them of over 0.2 eV (0.87 on average) were 58% off, and 86% had the right sign. So rev-vdW-DF2 missed our pass mark (0.2 eV and 25%, with differences under 50% off and 85% right in sign). RPBE met it. Trends between faces are barely tested. No measured case had a halogen, a precursor or a large ligand, or was on Mo or a silicide.", "In all 26 whole reactions that were checked against tabulated enthalpies (of metal halides, carbonyls and RuO₄), all four methods put the way from the gaseous precursor to the film too far uphill, by a mean 1.6 to 1.9 eV a molecule (47% to 57% of the mean size). Their spread doesn't show this error, and how it's shared among the steps is unknown.", "A random 162 steps were searched again on PET-MAD alone, about three times as hard and from another seed. In rev-vdW-DF2 its top was over 0.1 eV lower (about 14% of a typical barrier) in 24, and that much higher in 11. Only 10 of the lower ones were converged saddles that lead to the products, and those were at most 0.5 eV lower.", "As a test of the program alone, VASP made r²SCAN+rVV10 single points on the same structures for 1099 steps of smaller fragments without spin. Its barriers differed from our DFT code's by a mean 0.004 eV (0.6% of their mean size), and by at most 0.03."], "outcome": "The top is a saddle that was converged on DFT's forces, with a negative curvature along its mode. DFT relaxations from its two sides gave the structures before and after it. Those could stop at 0.05 eV/Å, so either may be a shelf and no true minimum.", "top_above_the_reactants_eV": {"rev-vdW-DF2": 0.63, "r²SCAN+rVV10": 0.68, "optB88-vdW": 0.65, "RPBE": 0.71, "range": "0.08 eV, 12% of their mean size (0.05 eV without RPBE)"}, "reaction_energy_eV": {"rev-vdW-DF2": -0.39, "r²SCAN+rVV10": -0.46, "optB88-vdW": -0.37, "RPBE": -0.32, "range": "0.14 eV, 36% of their mean size (0.09 eV without RPBE)", "signs": "agree"}, "rates": {"about": "By transition-state theory, at kT/h over the highest in free energy of the top and the two sides, with no tunnelling, diffusion or count of equivalent paths. Where two fragments meet, a constant is per site, and is to be multiplied by both coverages. The adsorbate's atoms vibrate harmonically on a rigid slab, with imaginary modes and those under 50 cm⁻¹ raised to that, which understates the entropy of what is loosely bound.", "°C": [200, 300, 400], "forward": {"rev-vdW-DF2_zero_point_change_to_the_top_eV": -0.02, "rev-vdW-DF2_prefactor_over_the_top_at_300_°C_per_s": "4.4e+12", "log10_rate_constant_per_s": {"rev-vdW-DF2": [6.2, 7.3, 8.1], "r²SCAN+rVV10": [5.6, 6.8, 7.7], "optB88-vdW": [6.0, 7.2, 8.0], "RPBE": [5.3, 6.6, 7.5], "range": [0.9, 0.7, 0.6], "range_without_RPBE": [0.6, 0.5, 0.4]}}, "backward": {"rev-vdW-DF2_zero_point_change_to_the_top_eV": -0.02, "rev-vdW-DF2_prefactor_over_the_top_at_300_°C_per_s": "7.3e+12", "log10_rate_constant_per_s": {"rev-vdW-DF2": [2.2, 4.1, 5.4], "r²SCAN+rVV10": [0.9, 3.0, 4.5], "optB88-vdW": [2.3, 4.1, 5.5], "RPBE": [2.1, 4.0, 5.4], "range": [1.4, 1.1, 1.0], "range_without_RPBE": [1.4, 1.1, 1.0]}}}, "in_rev-vdW-DF2": {"apart": {"IrO2*": "Ir to 3 Ir; O to 1 Ir", "IrO*": "Ir to 3 Ir", "O*": "O to 3 Ir"}, "along_the_path": {"before": {"eV_against_the_top_on_the_structures_mesh": -0.33, "parting_Ir1–O3_Å": 1.98, "bonded": "Ir to 3 Ir; O to 2 Ir"}, "top": {"eV_against_the_top_on_the_structures_mesh": 0.0, "parting_Ir1–O3_Å": 2.44, "bonded": "Ir to 3 Ir; O to 2 Ir"}, "after": {"eV_against_the_top_on_the_structures_mesh": -0.5, "parting_Ir1–O3_Å": 3.19, "bonded": "Ir to 3 Ir; O to 3 Ir"}}, "at_the_top": {"bonds_to_the_slab_Å": {"Ir1–Ir(s)": [2.46, 2.46, 2.58], "O3–Ir(s)": [1.99, 2.06]}, "own_bonds_Å": {"Ir1–O2": 1.72}, "bader_charge_e": -0.62, "bader_charges_e": {"Ir1": 0.72, "O2": -0.61, "O3": -0.73}, "work_function_eV": {"clean": 5.75, "with_it": 6.17}, "d_band_centre_of_the_bonded_atoms_when_clean_eV": -2.13, "largest_move_of_a_slab_atom_Å": 0.14, "wavenumbers_cm-1": "193i 69 84 150 156 164 311 488 908", "structure_Å": "Ir1 0.00 0.00 1.91; O2 0.09 -0.34 3.59; O3 -1.40 1.96 1.56; Ir(s) 1.48 -0.65 0.06; Ir(s) 0.05 1.85 0.11; Ir(s) -1.43 -0.69 0.04; Ir(s) -2.72 1.76 0.09"}}, "run_times": ["a search for a fragment's poses with the learned potential PET-MAD (99 atoms): 217 s on 16 vCPUs (AMD EPYC).", "a search for a step's saddles with the learned potential PET-MAD (99 atoms): 720 s on 16 vCPUs (AMD EPYC).", "rev-vdW-DF2 search for a saddle and its ends in our DFT code, with the learned potential PET-MAD choosing the steps (99 atoms): 1,009 s on 16 vCPUs (AMD EPYC).", "rev-vdW-DF2 relaxation of a slab in our DFT code (96 atoms): 58 s on 16 vCPUs (AMD EPYC).", "rev-vdW-DF2 single point on a slab in our DFT code, with a search for lower electronic states, 3 runs (96 to 99 atoms): 30 to 457 s each on 16 vCPUs (AMD EPYC).", "r²SCAN+rVV10 single point on a slab in our DFT code, with a search for lower electronic states, 2 runs (96 to 99 atoms): 206 to 300 s each on 16 vCPUs (AMD EPYC).", "optB88-vdW single point on a slab in our DFT code, with a search for lower electronic states, 2 runs (96 to 99 atoms): 52 to 77 s each on 16 vCPUs (AMD EPYC).", "RPBE single point on a slab in our DFT code, with a search for lower electronic states, 2 runs (96 to 99 atoms): 39 to 60 s each on 16 vCPUs (AMD EPYC).", "rev-vdW-DF2 force constants of an adsorbate by finite differences in our DFT code (99 atoms): 323 s on 16 vCPUs (AMD EPYC)."]}